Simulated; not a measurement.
{"formula": "La6SnP2Se3", "space_group": "C2/m", "property": "plasma frequency and Fermi velocity", "method": {"name": "r²SCAN+rVV10", "program": "The DFT code and BoltzTraP2 26.3.1", "known_error": "In our tests on 28 metals, its plasma frequencies missed the measured ones by 13% in the median and were mostly too high, most of all in the magnets Fe and FeSn, at 1.7 and 2.6 times the measured."}, "notes": ["BoltzTraP2 interpolated the bands from 1171 irreducible k-points. The sums over the Fermi surface are at 300 K, without spin–orbit coupling. The plasma frequency is Drude's, unscreened. All electrons are taken to have one mean free path λ, which isn't calculated. Correlations that make electrons heavier are left out."], "structure": {"cell": {"a": 19.001, "b": 4.349, "c": 8.737, "beta": 103.4}, "sites": [["La", "4i", 0.1692, 0, 0.0964], ["La", "4i", 0.1706, 0, 0.5742], ["La", "4i", 0.4956, 0, 0.7418], ["Sn", "2a", 0, 0, 0], ["P", "4i", 0.3311, 0, 0.6634], ["Se", "2c", 0, 0, 0.5], ["Se", "4i", 0.3344, 0, 0.1686]], "relaxed_in": "r²SCAN+rVV10", "starting_structure": "a calculated one from the Alexandria database"}, "values": {"plasma_frequency_eV": 3.2, "rms_fermi_velocity_1e5_m_per_s": 5.78, "resistivity_times_mean_free_path_1e-16_ohm_m2": 28.7, "lowest_plasma_frequency_eV": 3.0, "highest_plasma_frequency_eV": 3.31, "resistivity_times_mean_free_path_along_best_axis_1e-16_ohm_m2": 26.4, "resistivity_times_mean_free_path_along_worst_axis_1e-16_ohm_m2": 32.2}, "ground_state": {"method": "r²SCAN+rVV10", "program": "dft", "energy_above_hull_meV_per_atom": 32, "magnetic_order": "none"}, "notes_on_the_results": {"notes": ["The plasma frequency is 3.31 eV at 19° from the normal to the bc plane, 3.28 along b and 3.00 at 19° from c, with a root mean square of 3.20. On their own k-mesh, these sums have 0.34 states per eV and atom at the Fermi level.", "The resistivity times λ is 26.4 × 10⁻¹⁶ Ω m² along b, 28.2 at 20° from [101] and 32.2 at 22° from [10−1], with a harmonic mean of 28.7."]}, "run_times": {"this_property": ["r²SCAN+rVV10 single point with band energies, 7 runs (12 atoms, 135 k-points): from 17 s (bands at 69 k-points) to 74 s (bands at 1,171 k-points) on 16 vCPUs, summing to 4.7 min.", "BoltzTraP2, band interpolation and Boltzmann transport, 4 runs (12 atoms, 5 bands): from 3 s (69 irreducible k-points) to 6 s (1,171 irreducible k-points) on 4 vCPUs (AMD EPYC), summing to 15 s.", "Together these used 75 vCPU-minutes."]}}